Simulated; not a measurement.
{"formula": "MgTiO3", "space_group": "R-3", "property": "the gap and the moments in a hybrid functional", "method": {"name": "a hybrid functional, starting from the crystal as relaxed in r²SCAN", "program": "dft", "settings": {"hybrid": "r2SCAN0"}, "run_in": "r²SCAN0", "as_run": ["The DFT code calculated the crystal as relaxed in r²SCAN, with no atom moved, in r²SCAN0, which has 25% exact exchange at every range, with the rest of exchange and correlation from r²SCAN."], "in_general": "Bands and any moments are made self-consistent in the hybrid from the ground state's magnetic order, with atoms held and without spin–orbit coupling. The less a crystal screens, the more exact exchange it needs. In our tests against 125 nonmagnetic solids' measured gaps, HSE06 was mostly nearer where PBE0 gave under 5 eV, which averaged 0.5 too wide. PBE0 was nearer above. Beyond 6.5 eV both fell short. The DFT code gives the levels and the moments, and our own scripts find the band edges among them."}, "notes": ["The DFT code calculated the crystal as relaxed in r²SCAN, with no atom moved, in r²SCAN0, which has 25% exact exchange at every range, with the rest of exchange and correlation from r²SCAN."], "structure": {"cell": {"a": 5.054, "c": 13.879}, "sites": [["Mg", "6c", 0, 0, 0.1454], ["Ti", "6c", 0, 0, 0.356], ["O", "18f", 0.0177, 0.3717, 0.92]], "relaxed_in": "r²SCAN", "starting_structure": "a measured one from the Crystallography Open Database"}, "values": {"band_gap_by_r²SCAN0_in_eV": 6.39}, "notes_on_the_results": {"notes": ["Band gap (r²SCAN0): 6.39 eV, indirect, from Γ to a point near k = (0.17, 0.33, 0.46). The least direct gap is 6.41 eV, at a point near k = (0.02, 0.43, 0.33). r²SCAN's own gap is 4.06 eV, from a point near k = (0.43, −0.41, 0.33) to a point near k = (0.17, 0.33, 0.46), and its least direct gap is 4.07 eV. Here k is in the reciprocal axes of the conventional cell."]}, "run_times": {"this_calculation": ["r²SCAN0 single point with band energies (10 atoms, 4×4×4 k-mesh, bands at 4 k-points): 39 s on 16 vCPUs (Intel Xeon)."]}}